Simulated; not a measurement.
{"formula": "Bi4Ru6O19", "space_group": "P1", "property": "a calculation that gave no result", "of": {"calculation": "the vibrations' shifts with pressure"}, "method": {"name": "the vibrations' shifts with pressure, for the crystal as relaxed in r²SCAN", "program": "dft"}, "notes": ["The remaining notes are on the crystal's structure and ground state.", "The magnetic orders were compared without spin–orbit coupling, which is strong on Ru, and can change which is lowest.", "r²SCAN can choose the wrong magnetic order, or give one to a crystal that really has none."], "caution": "The crystal's structure or ground state is in some doubt; see the notes after the results.", "structure": {"cell": {"a": 7.716, "b": 7.771, "c": 7.792, "alpha": 109.41, "beta": 109.27, "gamma": 109.14}, "sites": [["Bi", "1a", 0, 0, 0], ["Bi", "1a", 0.0005, 0.2897, 0.6867], ["Bi", "1a", 0.2981, 0.5948, 0.2796], ["Bi", "1a", 0.6106, 0.3103, 0.0102], ["Ru", "1a", 0.1181, 0.9284, 0.4788], ["Ru", "1a", 0.3461, 0.7977, 0.8414], ["Ru", "1a", 0.4798, 0.4294, 0.6225], ["Ru", "1a", 0.4884, 0.1555, 0.3514], ["Ru", "1a", 0.6239, 0.7993, 0.1186], ["Ru", "1a", 0.8455, 0.6615, 0.4906], ["O", "1a", 0.0349, 0.2995, 0.9879], ["O", "1a", 0.0466, 0.6735, 0.726], ["O", "1a", 0.2573, 0.9186, 0.3099], ["O", "1a", 0.2824, 0.236, 0.6694], ["O", "1a", 0.3026, 0.2896, 0.309], ["O", "1a", 0.3101, 0.561, 0.6169], ["O", "1a", 0.311, 0.6295, 0.9872], ["O", "1a", 0.3486, 0.9335, 0.683], ["O", "1a", 0.3551, 0.0467, 0.0436], ["O", "1a", 0.5961, 0.6017, 0.2374], ["O", "1a", 0.6351, 0.0012, 0.3592], ["O", "1a", 0.645, 0.5848, 0.9229], ["O", "1a", 0.6553, 0.2936, 0.655], ["O", "1a", 0.6623, 0.9734, 0.9835], ["O", "1a", 0.6797, 0.6584, 0.6198], ["O", "1a", 0.7138, 0.3573, 0.3437], ["O", "1a", 0.9274, 0.9627, 0.2717], ["O", "1a", 0.9758, 0.618, 0.3089], ["O", "1a", 0.9781, 0.9736, 0.6535]], "relaxed_in": "r²SCAN", "starting_structure": "a calculated one from the Alexandria database"}, "ground_state": {"method": "r²SCAN", "program": "dft", "energy_above_hull_meV_per_atom": 77, "magnetic_order": "antiferromagnetic"}, "notes_on_the_results": {"notes": ["It was stopped before it finished.", "The remaining notes are on the crystal's structure and ground state.", "The crystal's relaxation began in space group I23 with 29 atoms in the primitive cell, and didn't keep that symmetry.", "Against the structure on which the magnetic orders were first compared, the lowest one's relaxation strains the crystal by up to 1.4% and shifts atoms by up to 0.60 Å.", "The ground state's band edges weren't searched for again with spin–orbit coupling, so its gap with that may be too wide.", "Without a U, the gap in r²SCAN of a compound with moments on an open d shell can be several times too narrow."]}, "run_times": {"this_calculation": ["r²SCAN relaxation in a fixed cell, 11 runs (58 atoms, 60 k-points, spin-polarised): from 9.7 min (5 steps) to 28 min (9 steps) on 16 vCPUs (AMD EPYC), summing to 3.4 h.", "r²SCAN finite-difference Γ-point phonons with their ground state, unfinished (58 atoms, 60 k-points, spin-polarised): 20 h on 16 vCPUs (Intel Xeon).", "Together these used 374 vCPU-hours."]}}